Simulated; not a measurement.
{"formula": "AlF3", "space_group": "P4/nmm", "property": "effective masses", "method": {"name": "r²SCAN without spin–orbit coupling or phonons, as the bare bands' conductivity masses, averaged over each edge's carriers at 300 K", "program": "The DFT code and BoltzTraP2 26.3.1", "known_error": "We have no test on bands as narrow as its holes', whose masses depend strongly on the functional, and whose real carriers often hop as small polarons, while in our tests the electrons' masses of 12 semiconductors were 8% off HSE06's."}, "notes": ["A carrier's mass is the harmonic mean over directions.", "The distance to the next band is the least at one k-point, among the states within 0.1 eV of the edge.", "The remaining notes are on the crystal's structure and ground state.", "A real form can lie above another if it is made at high pressure or temperature. DFT can also misrank two forms, as r²SCAN puts rutile above anatase, and hcp Co above bcc.", "The gap of a halide in r²SCAN is typically 25 to 35% too narrow, by our tests."], "structure": {"origin_choice": 2, "cell": {"a": 10.2, "c": 7.188}, "sites": [["Al", "2c", 0.25, 0.25, 0.0907], ["Al", "2c", 0.25, 0.25, 0.5876], ["Al", "4d", 0, 0, 0], ["Al", "8i", 0.25, 0.5864, 0.6715], ["F", "2c", 0.25, 0.25, 0.3378], ["F", "2c", 0.25, 0.25, 0.8412], ["F", "4f", 0.75, 0.25, 0.2448], ["F", "8h", 0.1267, 0.8733, 0.5], ["F", "8i", 0.25, 0.0764, 0.5887], ["F", "8j", 0.1212, 0.1212, 0.0909], ["F", "16k", 0.0516, 0.6225, 0.1629]], "relaxed_in": "r²SCAN", "starting_structure": "a measured one from the Crystallography Open Database"}, "values": {"electron_mass_mₑ": 0.57, "electron_masses_by_direction_mₑ": {"in the ab plane": 0.57, "along c": 0.58}, "electron_density_of_states_mass_mₑ": 0.57, "effective_density_of_conduction_states_at_300_K_per_cm3": 1.1e+19, "conduction_bottom_at": "Γ", "distance_to_the_next_conduction_band_eV": 1.34, "hole_mass_mₑ": 5.0, "hole_masses_by_direction_mₑ": {"in the ab plane": 3.7, "along c": 19}, "hole_density_of_states_mass_mₑ": 4.6, "effective_density_of_valence_states_at_300_K_per_cm3": 2.5e+20, "valence_top_at": "Γ", "distance_to_the_next_valence_band_eV": 0.03}, "ground_state": {"method": "r²SCAN", "program": "dft", "energy_above_hull_meV_per_atom": 23, "magnetic_order": "none"}, "notes_on_the_results": {"notes": ["The remaining notes are on the crystal's structure and ground state.", "The crystal lies 23 meV per atom above another structure of this formula, a measured one (COD 1000467) in space group R-3c."]}, "run_times": {"this_property": ["r²SCAN single point with band energies, 5 runs (64 atoms, 16 k-points): from 17 s (bands at 15 k-points) to 2.4 min (bands at 320 k-points) on 16 vCPUs (AMD EPYC), summing to 6.2 min.", "BoltzTraP2, band interpolation and Boltzmann transport (64 atoms, 13 bands, 177 irreducible k-points): 3 s on 4 vCPUs (Intel Xeon).", "Together these used 1.7 vCPU-hours."]}}